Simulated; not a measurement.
{"formula": "TaRhIrPd", "space_group": "Pmmm", "property": "Mössbauer parameters", "of": {"nucleus": "193Ir"}, "method": {"name": "r²SCAN", "program": "dft", "known_error": "These runs use's own PAW data, which differ from the ground state's."}, "notes": ["Spin–orbit coupling is left out, which can move the gradients at and beside Ta and Ir. In our tests it moved some heavy elements' by next to nothing, and Bi's in Bi₂Se₃ by over half.", "Where the asymmetry is near 1, the signs and Vzz's axis say little."], "values": {"sites": {"Ir": {"isomer_shift_mm_per_s": 0.6, "quadrupole_splitting_mm_per_s": 1.37, "Vzz_1e21_V_per_m2": 8.0, "asymmetry": 0.84, "Vzz_axis": "along a"}}}, "structure": {"cell": {"a": 3.795, "b": 3.939, "c": 3.96}, "sites": [["Ta", "1a", 0, 0, 0], ["Rh", "1d", 0.5, 0, 0.5], ["Ir", "1f", 0.5, 0.5, 0], ["Pd", "1g", 0, 0.5, 0.5]], "relaxed_in": "r²SCAN", "starting_structure": "a calculated one from the Alexandria database"}, "ground_state": {"method": "r²SCAN", "program": "dft", "energy_above_hull_meV_per_atom": 68, "magnetic_order": "none"}, "notes_on_the_results": {"notes": ["The parameters are for atoms at rest. Velocities are for the γ ray of 73 keV. The splitting has the sign of eQVzz, for the ground level's tabulated quadrupole moment Q of +751 mb (Stone, IAEA, INDC(NDS)-0833, 2021).", "By Löwdin's projections in the DFT code, Ir's d orbitals hold 7.98 electrons, and dxy + dx²−y² − (dxz + dyz)/2 − dz² is −0.02, with z along the axis of Vzz. These counts move charge from anions to cations, so they compare only between sites with like neighbours, and to about 0.03 electron. A positive imbalance makes Vzz more positive, but uneven p orbitals, which aren't counted, often outweigh it.", "The isomer shift is against Ir metal, from the density at the nucleus by a straight line that is fitted to the measured shifts of 7 sites. So few sites make the known error itself unsure, and five of them are complex ions, which we calculated in salts of our own choice."]}, "run_times": {"this_property": ["r²SCAN single point with electric field gradients (4 atoms, 16,800 k-points): 5.8 min on 4 vCPUs (Intel Xeon).", "r²SCAN single point with electric field gradients on a coarser k-mesh as a check (4 atoms, 6,656 k-points): 2.2 min on 4 vCPUs (Intel Xeon).", "r²SCAN single point (4 atoms, 3,456 k-points): 56 s on 4 vCPUs (AMD EPYC).", "Together these used 36 vCPU-minutes."]}}